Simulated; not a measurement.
{"formula": "K2BaCeO4", "space_group": "P2/m", "property": "spin–orbit splittings at the band edges", "method": {"name": "r²SCAN with spin–orbit coupling", "program": "dft", "known_error": "In our tests on 11 semiconductors with no atom heavier than tellurium, r²SCAN's split-off energies were typically 5% under the measured ones (in Carrier and Wei, arXiv:cond-mat/0403409), while its gaps are usually too narrow, and its spin splittings have had only one test against measurement (Sakano et al., arXiv:1205.3005)."}, "notes": ["The bands, and so the gap, were made self-consistent with spin–orbit coupling, with no atom moved.", "The crystal has an inversion, which with time reversal keeps every level twofold, so no band's spins are split.", "Coordinates of k are in the reciprocal axes of the conventional cell.", "The remaining notes are on the crystal's structure and ground state.", "The gap in r²SCAN is typically 20 to 30% too narrow, by our tests."], "values": {"r²SCAN_gap_without_the_coupling_eV": 2.38, "r²SCAN_gap_with_the_coupling_eV": 2.28, "valence_top_at": "Γ", "conduction_bottom_at": "zone-boundary point k = (0, 0.5, 0.5)", "valence_spin_splitting_meV": 0, "valence_spin_splitting_coefficient_α_eV_Å": 0, "conduction_spin_splitting_meV": 0, "conduction_spin_splitting_coefficient_α_eV_Å": 0}, "structure": {"cell": {"a": 6.608, "b": 3.698, "c": 6.586, "beta": 110.6}, "sites": [["K", "1a", 0, 0, 0], ["K", "1e", 0.5, 0.5, 0], ["Ba", "1f", 0, 0.5, 0.5], ["Ce", "1g", 0.5, 0, 0.5], ["O", "2m", 0.2892, 0, 0.6902], ["O", "2n", 0.2924, 0.5, 0.3033]], "relaxed_in": "r²SCAN", "starting_structure": "a calculated one from the Alexandria database"}, "ground_state": {"method": "r²SCAN", "program": "dft", "energy_above_hull_meV_per_atom": 28, "magnetic_order": "none"}, "notes_on_the_results": {"notes": ["Without the coupling, the conduction edge at the zone-boundary point k = (0.5, 0, −0.5) has three levels within 355 meV. With it, the second pair of levels there lies 265 meV higher than the first, and the third 424 meV higher. The closest fit to one threefold level has a split-off energy of 227 meV. That doesn't count as a value, since they may be unrelated f levels of Ce.", "Without the coupling, the valence edge isn't a threefold level that lies clear of the other bands, so it gets no split-off energy."]}, "run_times": {"this_property": ["r²SCAN+SOC single point with band energies (8 atoms, 54 k-points, with a search for the band edges over many further k-points): 11 s on 16 vCPUs (Intel Xeon)."]}}